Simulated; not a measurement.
{"formula": "Cs2K3TlCl6", "space_group": "C2/m", "property": "electric field gradients and quadrupole couplings", "method": {"name": "r²SCAN+rVV10", "program": "dft", "known_error": "In our tests on 74 crystals, 83 quadrupole couplings of various elements lay typically 10% from the measured ones, and within 25% four times in five, though small ones can be far off."}, "notes": ["The gradients are for atoms at rest. Vzz is the tensor's principal value of largest size. A coupling is the size of eQVzz/h, for the isotope's tabulated quadrupole moment Q (Stone, IAEA, INDC(NDS)-0833, 2021). A site's number counts its element's sites in the structure's order.", "Spin–orbit coupling is left out, which can move the gradients at and beside Tl. In our tests it moved some heavy elements' by next to nothing, and Bi's in Bi₂Se₃ by over half.", "We haven't compared a gradient at Tl with measurement, so the known error doesn't cover it.", "The remaining notes are on the crystal's structure and ground state.", "Without spin–orbit coupling, the gap in r²SCAN+rVV10 of a halide of Tl or Pb is typically about 10% too narrow.", "With spin–orbit coupling a gap in r²SCAN+rVV10 is usually too narrow, so it needn't be nearer the real one than the gap without."], "caution": "Some of these results are doubtful; see the notes after them.", "values": {"sites": {"Cs": {"Vzz_1e21_V_per_m2": -4.76, "asymmetry": 0.41, "isotope": "133Cs", "quadrupole_coupling_size_MHz": 0.395, "highest_NQR_line_MHz": 0.083}, "K1": {"Vzz_1e21_V_per_m2": -1.09, "asymmetry": 0.1, "isotope": "39K", "quadrupole_coupling_size_MHz": 1.58, "highest_NQR_line_MHz": 0.793}, "K2": {"Vzz_1e21_V_per_m2": -0.62, "asymmetry": 0.83, "isotope": "39K", "quadrupole_coupling_size_MHz": 0.902, "highest_NQR_line_MHz": 0.5}, "Tl": {"Vzz_1e21_V_per_m2": -3.06, "asymmetry": 0.59}, "Cl1": {"Vzz_1e21_V_per_m2": -0.29, "asymmetry": 0.45, "Vzz_axis": "at 69° to its shortest bond (to K)", "isotope": "35Cl", "quadrupole_coupling_size_MHz": 0.578, "highest_NQR_line_MHz": 0.299}, "Cl2": {"Vzz_1e21_V_per_m2": 2.06, "asymmetry": 0.04, "Vzz_axis": "along its bonds to K and Tl", "isotope": "35Cl", "quadrupole_coupling_size_MHz": 4.08, "highest_NQR_line_MHz": 2.04}, "Cl3": {"Vzz_1e21_V_per_m2": -2.11, "asymmetry": 0.25, "Vzz_axis": "along its bonds to Cs and K", "isotope": "35Cl", "quadrupole_coupling_size_MHz": 4.17, "highest_NQR_line_MHz": 2.1}}}, "structure": {"cell": {"a": 20.099, "b": 4.54, "c": 9.263, "beta": 104.74}, "sites": [["Cs", "4i", 0.3343, 0, 0.1686], ["K", "2a", 0, 0, 0], ["K", "4i", 0.3333, 0, 0.6636], ["Tl", "2c", 0, 0, 0.5], ["Cl", "4i", 0.1593, 0, 0.1019], ["Cl", "4i", 0.1676, 0, 0.5635], ["Cl", "4i", 0.4931, 0, 0.7496]], "relaxed_in": "r²SCAN+rVV10", "starting_structure": "a calculated one from the Alexandria database"}, "ground_state": {"method": "r²SCAN+rVV10", "program": "dft", "energy_above_hull_meV_per_atom": 32, "magnetic_order": "none"}, "notes_on_the_results": {"notes": ["By Löwdin's projections, Cl1's p orbital along the axis of Vzz holds 1.88 electrons, and the two across it 1.88 each on average; Cl2's p orbital along the axis of Vzz holds 1.86 electrons, and the two across it 1.88 each on average; Cl3's p orbital along the axis of Vzz holds 1.89 electrons, and the two across it 1.87 each on average. These counts move charge from anions to cations, so they compare only between sites with like neighbours, and to about 0.03 electron. In our tests an imbalance of under 0.2 electron followed the gradient poorly.", "Where the asymmetry is near 1, Vzz's sign and axis say little."]}, "run_times": {"this_property": ["r²SCAN+rVV10 single point with electric field gradients (12 atoms, 96 k-points): 18 s on 16 vCPUs (Intel Xeon).", "r²SCAN+rVV10 single point (12 atoms, 96 k-points): 15 s on 16 vCPUs (Intel Xeon).", "Together these used 8.8 vCPU-minutes."]}}